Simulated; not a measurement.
{"formula": "C16H14CdO7", "space_group": "P-1", "property": "electric field gradients and quadrupole couplings", "method": {"name": "r²SCAN+rVV10", "program": "dft", "known_error": "In our tests on 74 crystals, 83 quadrupole couplings of various elements lay typically 10% from the measured ones, and within 25% four times in five, though small ones can be far off."}, "notes": ["The gradients are for atoms at rest. Vzz is the tensor's principal value of largest size. A coupling is the size of eQVzz/h, for the isotope's tabulated quadrupole moment Q (Stone, IAEA, INDC(NDS)-0833, 2021). A site's number counts its element's sites in the structure's order.", "Our tests had no ²H. Where water or a CH₃, NH₃ or NH₄ group turns, a measured coupling is an average, and can be far smaller.", "The remaining notes are on the crystal's structure and ground state.", "The gap in r²SCAN+rVV10 is typically 20 to 30% too narrow, by our tests."], "caution": "Some of these results are doubtful; see the notes after them.", "values": {"sites": {"Cd": {"Vzz_1e21_V_per_m2": 10.9, "asymmetry": 0.71}, "H1": {"Vzz_1e21_V_per_m2": 2.53, "asymmetry": 0.1, "isotope": "2H", "quadrupole_coupling_size_MHz": 0.175, "highest_NQR_line_MHz": 0.135}, "H2": {"Vzz_1e21_V_per_m2": 2.89, "asymmetry": 0.09, "isotope": "2H", "quadrupole_coupling_size_MHz": 0.199, "highest_NQR_line_MHz": 0.154}, "H3": {"Vzz_1e21_V_per_m2": 2.78, "asymmetry": 0.06, "isotope": "2H", "quadrupole_coupling_size_MHz": 0.192, "highest_NQR_line_MHz": 0.147}, "H4": {"Vzz_1e21_V_per_m2": 2.59, "asymmetry": 0.09, "isotope": "2H", "quadrupole_coupling_size_MHz": 0.179, "highest_NQR_line_MHz": 0.138}, "H5": {"Vzz_1e21_V_per_m2": 2.84, "asymmetry": 0.08, "isotope": "2H", "quadrupole_coupling_size_MHz": 0.196, "highest_NQR_line_MHz": 0.151}, "H6": {"Vzz_1e21_V_per_m2": 2.91, "asymmetry": 0.08, "isotope": "2H", "quadrupole_coupling_size_MHz": 0.201, "highest_NQR_line_MHz": 0.155}, "H7": {"Vzz_1e21_V_per_m2": 3.24, "asymmetry": 0.13, "isotope": "2H", "quadrupole_coupling_size_MHz": 0.224, "highest_NQR_line_MHz": 0.175}, "H8": {"Vzz_1e21_V_per_m2": 2.87, "asymmetry": 0.08, "isotope": "2H", "quadrupole_coupling_size_MHz": 0.198, "highest_NQR_line_MHz": 0.153}, "H9": {"Vzz_1e21_V_per_m2": 2.89, "asymmetry": 0.07, "isotope": "2H", "quadrupole_coupling_size_MHz": 0.2, "highest_NQR_line_MHz": 0.153}, "H10": {"Vzz_1e21_V_per_m2": 2.63, "asymmetry": 0.09, "isotope": "2H", "quadrupole_coupling_size_MHz": 0.182, "highest_NQR_line_MHz": 0.14}, "H11": {"Vzz_1e21_V_per_m2": 2.57, "asymmetry": 0.09, "isotope": "2H", "quadrupole_coupling_size_MHz": 0.178, "highest_NQR_line_MHz": 0.137}, "H12": {"Vzz_1e21_V_per_m2": 3.32, "asymmetry": 0.14, "isotope": "2H", "quadrupole_coupling_size_MHz": 0.229, "highest_NQR_line_MHz": 0.18}, "H13": {"Vzz_1e21_V_per_m2": 2.87, "asymmetry": 0.06, "isotope": "2H", "quadrupole_coupling_size_MHz": 0.198, "highest_NQR_line_MHz": 0.151}, "H14": {"Vzz_1e21_V_per_m2": 2.85, "asymmetry": 0.09, "isotope": "2H", "quadrupole_coupling_size_MHz": 0.197, "highest_NQR_line_MHz": 0.152}, "C1": {"Vzz_1e21_V_per_m2": 4.11, "asymmetry": 0.18}, "C2": {"Vzz_1e21_V_per_m2": 2.82, "asymmetry": 0.03}, "C3": {"Vzz_1e21_V_per_m2": 2.2, "asymmetry": 0.48}, "C4": {"Vzz_1e21_V_per_m2": 2.33, "asymmetry": 0.27}, "C5": {"Vzz_1e21_V_per_m2": 4.15, "asymmetry": 0.42}, "C6": {"Vzz_1e21_V_per_m2": 2.1, "asymmetry": 0.24}, "C7": {"Vzz_1e21_V_per_m2": 2.9, "asymmetry": 0.05}, "C8": {"Vzz_1e21_V_per_m2": 2.93, "asymmetry": 0.04}, "C9": {"Vzz_1e21_V_per_m2": -3.6, "asymmetry": 0.13}, "C10": {"Vzz_1e21_V_per_m2": -3.76, "asymmetry": 0.38}, "C11": {"Vzz_1e21_V_per_m2": 3.78, "asymmetry": 0.36}, "C12": {"Vzz_1e21_V_per_m2": 2.17, "asymmetry": 0.23}, "C13": {"Vzz_1e21_V_per_m2": 4.49, "asymmetry": 0.17}, "C14": {"Vzz_1e21_V_per_m2": 3.02, "asymmetry": 0.04}, "C15": {"Vzz_1e21_V_per_m2": 2.16, "asymmetry": 0.42}, "C16": {"Vzz_1e21_V_per_m2": 2.21, "asymmetry": 0.32}, "O1": {"Vzz_1e21_V_per_m2": -12.0, "asymmetry": 0.64, "Vzz_axis": "at 86° to its shortest bond (to C)", "isotope": "17O", "quadrupole_coupling_size_MHz": 7.45, "highest_NQR_line_MHz": 2.09}, "O2": {"Vzz_1e21_V_per_m2": -12.7, "asymmetry": 0.71, "Vzz_axis": "at 83° to its shortest bond (to C)", "isotope": "17O", "quadrupole_coupling_size_MHz": 7.84, "highest_NQR_line_MHz": 2.18}, "O3": {"Vzz_1e21_V_per_m2": 17.4, "asymmetry": 0.68, "Vzz_axis": "at 31° to its shortest bond (to C)", "isotope": "17O", "quadrupole_coupling_size_MHz": 10.8, "highest_NQR_line_MHz": 3.01}, "O4": {"Vzz_1e21_V_per_m2": -12.3, "asymmetry": 0.76, "Vzz_axis": "at 82° to the line to its nearest atom, an H", "isotope": "17O", "quadrupole_coupling_size_MHz": 7.58, "highest_NQR_line_MHz": 2.09}, "O5": {"Vzz_1e21_V_per_m2": -13.0, "asymmetry": 0.53, "Vzz_axis": "at 89° to its shortest bond (to C)", "isotope": "17O", "quadrupole_coupling_size_MHz": 8.05, "highest_NQR_line_MHz": 2.3}, "O6": {"Vzz_1e21_V_per_m2": 17.4, "asymmetry": 0.84, "Vzz_axis": "at 30° to its shortest bond (to C)", "isotope": "17O", "quadrupole_coupling_size_MHz": 10.8, "highest_NQR_line_MHz": 2.92}, "O7": {"Vzz_1e21_V_per_m2": -10.0, "asymmetry": 0.96, "Vzz_axis": "at 88° to its shortest bond (to C)", "isotope": "17O", "quadrupole_coupling_size_MHz": 6.21, "highest_NQR_line_MHz": 1.65}}}, "structure": {"cell": {"a": 5.899, "b": 7.785, "c": 15.044, "alpha": 80.28, "beta": 91.68, "gamma": 85.95}, "sites": [["Cd", "2i", 0.2184, 0.0839, 0.0415], ["H", "2i", -0.0205, 0.568, 0.8399], ["H", "2i", -0.0079, 0.6099, 0.6566], ["H", "2i", 0.0176, 0.938, 0.2396], ["H", "2i", 0.1517, 0.5347, 0.2433], ["H", "2i", 0.1698, 0.1207, 0.6176], ["H", "2i", 0.1523, 0.6625, 0.5106], ["H", "2i", 0.2848, 0.4476, 0.032], ["H", "2i", 0.3193, 0.1675, 0.5015], ["H", "2i", 0.2844, 0.7104, 0.3941], ["H", "2i", 0.3189, 0.8438, 0.7427], ["H", "2i", 0.4551, 0.6609, 0.8166], ["H", "2i", 0.408, 0.3633, -0.0431], ["H", "2i", 0.4561, 0.7716, 0.2469], ["H", "2i", 0.4952, 0.2333, 0.3593], ["C", "2i", -0.0367, 0.4431, 0.8168], ["C", "2i", 0.0245, 0.0422, 0.6209], ["C", "2i", 0.0558, 0.0187, 0.4562], ["C", "2i", 0.0794, 0.9912, 0.2971], ["C", "2i", 0.1527, 0.6807, 0.114], ["C", "2i", 0.1488, 0.5363, 0.6465], ["C", "2i", 0.2471, 0.1159, 0.4454], ["C", "2i", 0.2435, 0.5672, 0.5624], ["C", "2i", 0.2574, 0.4129, 0.7153], ["C", "2i", 0.2677, 0.0908, 0.2883], ["C", "2i", 0.2963, 0.863, 0.8807], ["C", "2i", 0.3513, 0.1537, 0.3632], ["C", "2i", 0.4269, 0.8038, 0.8039], ["C", "2i", 0.4435, 0.6396, 0.3844], ["C", "2i", 0.4495, 0.482, 0.5445], ["C", "2i", 0.4627, 0.3252, 0.6991], ["O", "2i", 0.1028, 0.8102, 0.8906], ["O", "2i", 0.0693, 0.8374, 0.0951], ["O", "2i", 0.1782, 0.3676, 0.7988], ["O", "2i", 0.2692, 0.3618, -0.0086], ["O", "2i", 0.3306, 0.6176, 0.0849], ["O", "2i", 0.3611, 0.1177, 0.2049], ["O", "2i", 0.3907, 0.9623, 0.9268]], "relaxed_in": "r²SCAN+rVV10", "starting_structure": "a measured one from the Crystallography Open Database"}, "ground_state": {"method": "r²SCAN+rVV10", "program": "dft", "energy_above_hull_meV_per_atom": 185, "magnetic_order": "none"}, "notes_on_the_results": {"notes": ["By Löwdin's projections, O3's p orbital along the axis of Vzz holds 1.25 electrons, and the two across it 1.73 each on average; O5's p orbital along the axis of Vzz holds 1.83 electrons, and the two across it 1.51 each on average; O6's p orbital along the axis of Vzz holds 1.26 electrons, and the two across it 1.74 each on average. These counts move charge from anions to cations, so they compare only between sites with like neighbours, and to about 0.03 electron. In our tests such counts followed large changes of a gradient, but not always those of about 10%.", "Where the asymmetry is near 1, Vzz's sign and axis say little.", "The remaining notes are on the crystal's structure and ground state.", "The crystal's relaxation moved far from the starting structure.", "Its volume ends 7% smaller than in the measured structure from which it began."]}, "run_times": {"this_property": ["r²SCAN+rVV10 single point with electric field gradients (76 atoms, 60 k-points): 38 s on 16 vCPUs (AMD EPYC).", "r²SCAN+rVV10 single point (76 atoms, 60 k-points): 58 s on 16 vCPUs (AMD EPYC).", "Together these used 26 vCPU-minutes."]}}